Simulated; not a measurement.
{"property": "XPS core-level shifts at a defect", "host": "4H-SiC", "formula": "SiC", "space_group": "P6_3mc", "defect": "Cl on a site of C next to N on a site of C", "symbol": "Cl_C–N_C(+2)", "charge": 2, "series": ["Core-level shifts of Cl in 4H-SiC", "Core-level shifts of N in 4H-SiC", "Core-level shifts of the host's atoms around a guest on a site of C next to N on a site of C in 4H-SiC"], "method": "Every value is calculated by DFT, and not measured, in the plane-wave PAW program VASP 6.6.1. The cell has 160 sites, on a lattice from r²SCAN in our DFT code, with one mean-value k-point, a cutoff of 410 eV and the PAW files C, Cl_GW, N and Si_GW. The start is the lowest state of this charge in an earlier search of many sites, shapes and spins, in r²SCAN and HSE06. Its relaxation is in the meta-GGA r²SCAN, as a closed shell. That state's bonds, charges and core levels are used to choose at most three atoms, within 5.5 Å of the defect. On that structure, r²SCAN, the screened hybrid HSE06 and the GGA PBEsol give each one's binding energy as the difference of two total energies (ΔSCF), without and with a whole core hole. Its electron leaves the cell, the valence electrons relax, and the atoms and the other core electrons are held. The hole has no spin, and there is no spin–orbit coupling. Such an energy holds a constant of the PAW file, so only its shift is given, from a reference in the same supercell. Our own code aligns each cell with the perfect one by its far atoms' core levels, and takes out the potential of a charged defect's images, as Kumagai and Oba's point charges (Phys. Rev. B 89, 195205) in the crystal's calculated static permittivity. Bader charges are from critic2, with the smooth valence density summed in the whole density's basins, so they can differ from all-electron ones. The warm-ups start from neutral atoms' density, which in a charged cell draws a harmless warning from VASP's mixer (BRMIX).", "definitions": "A positive shift is to a higher binding energy. It's that between two peaks of one sample, with one Fermi level, in the limit of few defects. A defect that moves the Fermi level also moves all the peaks together, which isn't counted. A charged defect's own potential is counted, with no screening by free carriers or by a nearby defect of the other sign. The initial-state part is from the Kohn–Sham core level in the ground state, and the screening part is the rest, which is negative where the electrons screen the hole better than at the reference. The final state is the one that an SCF with a closed shell reached, and there are no satellites, widths or intensities. Few atoms lie beside a dilute defect, so a shift doesn't show that its peak could be seen. A small v is a vacancy.", "lab_check": "This method missed its lab check, whose mark was a mean miss of 25%. On 36 shifts of a host's atom with one or two known bonds changed, r²SCAN's mean miss was 0.63 eV, or 56% of the measured shifts' mean size (59% in HSE06 and 52% in PBEsol). Of the 34 that were measured at 0.3 eV or more, it gave 33 the right sign and 1 almost no shift, but it gave the smaller shift of Si–H in silicon the wrong sign. All are lines of O, C, Si, Ge or As, so no metal's line was checked, and none was measured at a lone defect in a bulk crystal. They are of the same bond at a surface, at an interface or in a film, where its strain, screening and charge differ. Our shift was too large in 13 of the 14 where our defect was charged (mostly O–H), and too small in 15 of the 22 where it was neutral. On 6 shifts between two forms of a guest, mostly in heavily doped or implanted samples, r²SCAN's mean miss was 2.55 eV (89%), with every sign right. Most of that miss is from two shifts in SiO₂ between forms of opposite charge, which it made about 2.5 times too large.", "known_error": "In our tests in r²SCAN, a cell about twice as large moved 35 shifts at 16 charged defects by a mean 0.02 eV (1.5% of their mean size) and at most 0.08, and 12 shifts at 6 neutral ones by a mean 0.04 eV (6%) and at most 0.15, at a deep defect in silicon. A cutoff of 600 eV with harder PAW files for the light elements moved 20 shifts by a mean 0.01 eV (0.7%). Like atoms' core levels in the perfect cells differ by up to 0.04 eV, and mostly by under 0.01, so a shift of under 0.1 eV means little. Searching 61 defects again, with three times the random moves, found a lower state at 7 of their 183 stable charges (4%).", "notes": ["In our tests on a few gas molecules, the frozen core of this PAW file for Si made Si 2p shifts about 10% larger than all-electron ΔSCF's in PySCF with bonds to F or Cl, and about 20% with bonds to O."], "lines": [{"line": "Cl 2p", "atom": "Cl1", "which": "the defect's own Cl", "neighbours_in_r²SCAN": "4 Si at 2.21 to 2.67 Å and 1 N at 2.74 Å", "Bader_charge_in_r²SCAN_e": -0.9, "against": "the line of Cl_C(+3) in the same crystal", "shift_eV": {"r²SCAN": -0.74, "HSE06": -0.74, "PBEsol": -0.71}, "agreement_between_methods": "The three methods agree on the sign. They span 0.03 eV, or 4% of their mean size.", "parts_in_r²SCAN_eV": {"initial_state": -0.83, "screening": 0.09}, "alignment_and_images_included_in_r²SCAN_eV": -0.34, "reference_sites_in_r²SCAN": [{"neighbours": "4 Si at 2.28 to 2.38 Å", "Bader_charge_e": -0.92}]}, {"line": "N 1s", "atom": "N2", "which": "the defect's own N", "neighbours_in_r²SCAN": "3 Si at 1.75 to 1.78 Å", "Bader_charge_in_r²SCAN_e": -2.25, "against": "the line of N_C(+1) in the same crystal", "shift_eV": {"r²SCAN": -1.43, "HSE06": -1.48, "PBEsol": -1.29}, "agreement_between_methods": "The three methods agree on the sign. They span 0.19 eV, or 14% of their mean size.", "parts_in_r²SCAN_eV": {"initial_state": -1.42, "screening": -0.01}, "alignment_and_images_included_in_r²SCAN_eV": 0.38, "reference_sites_in_r²SCAN": [{"neighbours": "4 Si at 1.91 to 1.92 Å", "Bader_charge_e": -2.29}]}, {"line": "Si 2p", "atom": "Si5", "which": "the Si whose bonds the defect changes most, or one of several such, which is on or near a site of its own, 1.8 Å from the nearest part of the defect", "neighbours_in_r²SCAN": "1 N at 1.78 Å, 2 C at 1.89 Å and 1 Si at 2.33 Å", "Bader_charge_in_r²SCAN_e": 1.95, "against": "the line of Si on the same kind of site in the perfect crystal", "shift_eV": {"r²SCAN": 0.41, "HSE06": 0.42, "PBEsol": 0.45}, "shift_from_the_mean_line_of_all_its_sites_eV": {"r²SCAN": 0.39, "HSE06": 0.4, "PBEsol": 0.43}, "agreement_between_methods": "The three methods agree on the sign. They span 0.04 eV, or 9% of their mean size.", "parts_in_r²SCAN_eV": {"initial_state": 0.58, "screening": -0.17}, "alignment_and_images_included_in_r²SCAN_eV": 0.72, "reference_sites_in_r²SCAN": [{"is_this_atom's": true, "share": 0.5, "neighbours": "4 C at 1.88 to 1.89 Å", "Bader_charge_e": 2.74, "shift_from_the_mean_eV": -0.02}, {"share": 0.5, "neighbours": "4 C at 1.89 to 1.90 Å", "Bader_charge_e": 2.73, "shift_from_the_mean_eV": 0.02}]}], "structure_in_r²SCAN": {"shape": "One Cl lies on a 4-fold site of C, with 4 Si at 2.21 to 2.67 Å and 1 N at 2.74 Å. One N lies 0.55 Å from a 4-fold site of C, with 3 Si at 1.75 to 1.78 Å. Those two atoms are 2.74 Å apart. Of the host's other atoms, these have drawn together: Si–Si from 3.08 to 2.33 Å. The site of C that holds Cl is of kind 1 of 2, which has 4 Si at 1.88 to 1.90 Å in the perfect crystal. The site of C that holds N is of kind 1 of 2, which has 4 Si at 1.88 to 1.90 Å in the perfect crystal.", "largest_force_eV_per_Å": 0.02, "triplet_above_the_closed_shell_at_this_structure_and_k_point_eV": 1.87, "nearest_and_most_shifted_atoms": {"columns": "atom, x, y and z (Å from the defect's middle), Bader charge (e), and initial-state shift (eV; C 1s, Cl 2p, N 1s and Si 2p) from its own site in the perfect crystal, or for one of the defect's own atoms from its reference", "rows": ["Cl1 1.353 -0.162 0.122 -0.90 -0.83", "N2 -1.353 0.162 -0.121 -2.25 -1.42", "Si3 -1.672 -0.081 -1.826 +2.82 +0.88", "Si4 -1.680 1.691 0.695 +2.83 +0.99", "Si5 -0.965 -1.244 0.893 +1.95 +0.58", "Si6 3.162 -1.190 0.857 +2.73 +1.60", "Si7 1.354 -0.151 -2.133 +2.71 +1.62", "Si8 1.360 1.972 0.856 +2.72 +1.64", "Si9 -3.291 -1.295 0.922 +2.24 +0.30", "C10 -0.163 2.609 0.110 -2.73 +0.87", "C11 -1.724 1.665 -2.439 -2.74 +0.54", "C12 -0.193 -1.050 -2.459 -2.73 +0.88", "C13 -3.246 2.512 0.108 -2.73 +0.60", "C14 2.881 -2.827 0.118 -2.72 +1.01", "C15 2.880 -1.044 2.652 -2.73 +1.01", "C16 -1.744 1.603 2.582 -2.72 +0.81", "C17 1.338 1.638 2.648 -2.73 +1.05", "C18 2.913 2.542 0.111 -2.73 +1.02", "C19 1.350 1.646 -2.435 -2.73 +1.04"]}, "references": {"Cl_C(+3)": "One Cl lies on a 4-fold site of C, with 4 Si at 2.28 to 2.38 Å. The site of C that holds Cl is of kind 2 of 2, which has 4 Si at 1.89 Å in the perfect crystal.", "N_C(+1)": "One N lies on a 4-fold site of C, with 4 Si at 1.91 to 1.92 Å. The site of C that holds N is of kind 1 of 2, which has 4 Si at 1.88 to 1.90 Å in the perfect crystal."}, "primitive_cell_Å": ["3.0779 0.0000 0.0000", "-1.5390 2.6655 0.0000", "0.0000 0.0000 10.0772"], "supercell_matrix": [[0, 4, 0], [2, -1, -1], [-5, -2, 0]], "nearest_image_Å": 12.3}, "run_times": ["r²SCAN relaxation in VASP, with core levels and a triplet's single point, 3 runs (160 atoms): 338 to 704 s each on 16 vCPUs (AMD EPYC).", "r²SCAN relaxation of the perfect cell in VASP, with core levels and Bader charges (160 atoms): 369 s on 16 vCPUs (AMD EPYC).", "r²SCAN single point in VASP, and its Bader charges in critic2, 4 runs (160 atoms): 195 to 294 s each on 16 vCPUs (AMD EPYC).", "r²SCAN single points without a core hole and with each, in VASP, from a semilocal warm-up, 5 runs (160 atoms): 234 to 752 s each on 16 vCPUs (AMD EPYC, Intel Xeon).", "HSE06 single point without a core hole, in VASP, from a semilocal warm-up, 4 runs (160 atoms): 625 to 729 s each on 16 vCPUs (AMD EPYC).", "HSE06 single point with a core hole, in VASP, from a semilocal warm-up, 9 runs (160 atoms): 397 to 755 s each on 16 vCPUs (AMD EPYC, Intel Xeon).", "PBEsol single points without a core hole and with each, in VASP, from a semilocal warm-up, 5 runs (160 atoms): 153 to 369 s each on 16 vCPUs (AMD EPYC).", "PBEsol single point without a core hole, in VASP, from a semilocal warm-up (160 atoms): 72 s on 16 vCPUs (AMD EPYC)."]}